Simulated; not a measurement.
{"material": "Pm-3n W(110) on Pmmn Cu₃Ge(100)", "family": "joints between two conductors", "design": {"substrate": "Cu3Ge", "film": "W Pm-3n", "fit": 1}, "method": "One abrupt interface between two stoichiometric slabs in vacuum, at 0 K, with the film strained to the substrate. Indices are on the axes of each space group's standard setting. Each crystal was relaxed beforehand in r²SCAN+rVV10 in VASP. The learned potential PET-MAD ranked its faces and endings, and with D3 chose the arrangement, and but for magnetic metals and some other magnets set the film's thinning and inner displacements and each slab's far face, which DFT holds as they are. r²SCAN+rVV10 in our DFT code (PAW, 480 eV, dipole correction) relaxed up to 6 Å on each side of the interface, and the same atoms of each slab alone, for up to three pairs of endings. The values are those of the pair with the highest work of separation less the cost of its two cuts, which is the potential's less what the bare slabs gain in DFT.", "check_against_measurements": {"summary": "The works were compared with published values for 30 pairs. The 6 pairs of solid elements, whose values rest on estimated surface energies, were 0.27 J/m² off (root mean square), but the 24 of a metal on a carbide, nitride or boride, mostly measured as liquid drops and then raised by 28% (the median by which the solid metals' calculated surface energies exceed their liquids' measured surface tensions), were 1.3 J/m² too high on average, and their differences hardly beat predicting none (1.15 against 1.26 J/m²). The work functions of 41 faces, nearly all of elements, were 0.31 eV off, and 0.11 eV too low on average. Works between other compounds, and the distance, are unchecked. About a fifth of the library was added after this comparison: most of its magnets, ordered alloys and semimetals, every crystal of over 24 atoms, and those with Pr, Nd or a noble gas.", "properties": {"work of separation": {"bar": "missed, with an error in a change of 1.18 J/m², against a bar of 0.45 and 1.44 for predicting no change", "least_change_taken_as_resolved": "1.45 J/m²"}, "contact potential": {"bar": "missed, with an error in a change of 0.41 eV, against a bar of 0.30 and 0.82 for predicting no change", "least_change_taken_as_resolved": "0.45 eV"}}}, "warnings": ["Nothing tests how far the two crystals would react in time, or whether this interface could be grown. Other faces, endings or oxygen contents can give very different values."], "caution": "Some of these results are doubtful; see the notes after them.", "substrate": {"formula": "Cu3Ge", "space_group": "Pmmn", "lattice_lengths_A": [4.158, 5.218, 4.519], "face": "(100)", "cells_in_the_ending": 1, "outer_planes_before_relaxing": "Cu₃Ge, Cu₃Ge at 2.1 Å", "on_the_relaxed_bare_face": "each element's outermost atom lies at a depth of 0.0 Å for Ge and 0.1 Å for Cu", "bare_work_function_eV": 4.91}, "film": {"formula": "W", "space_group": "Pm-3n", "lattice_lengths_A": [5.037, 5.037, 5.037], "face": "(110)", "cells_in_the_ending": 1, "outer_planes_before_relaxing": "W, W₂ at 0.9 Å, W₂ at 1.8 Å, W₂ at 2.7 Å (the cut goes through a plane of W₂, and leaves it partly filled, with W)", "note": "The lattice lengths are the unstrained crystal's, and the bare levels the strained film's.", "bare_work_function_eV": 4.08}, "fit": "2 cells of W(110) on 3 of Cu₃Ge(100), with [001] along [010], in 70.7 Å² and 136 atoms; the film is strained by +3.6% and −4.8% in the plane and +1.5% along its normal", "values": {"work_of_separation_J_per_m2": 4.41, "shortest_distance_across_A": 2.49, "contact_potential_eV": -0.83}, "standard_errors": {}, "definitions": {"work_of_separation_J_per_m2": "The energy to part the interface into two relaxed slabs, with the film still strained.", "shortest_distance_across_A": "The shortest distance between an atom of the substrate and one of the film.", "contact_potential_eV": "The film's work function less the substrate's, on the bare faces that join."}, "search": ["the learned potential PET-MAD, with D3's dispersion, relaxed 30 placings of 2 pairs of endings, and has a work of separation of 4.43 J/m² for this one", "Cu₃Ge ends, before relaxing and in one cell of its face, in Cu₃Ge, Cu₃Ge at 2.1 Å", "W ends, before relaxing and in one cell of its face, in W, W₂ at 0.9 Å, W₂ at 1.8 Å, W₂ at 2.7 Å (the cut goes through a plane of W₂, and leaves it partly filled, with W)"], "other_endings": ["in the same DFT with W ending in W₂, W₂ at 0.9 Å, W₂ at 1.8 Å, W₂ at 2.7 Å, which ranks 0.24 J/m² behind: contact potential −0.31 eV and work of separation 4.00 J/m², with a bare work function of 4.60 eV for W and W–Cu nearest across (its joined cell's furthest atom, of Cu, moved 2.87 Å; less sure, for a rearranged joined cell and the start of a reaction or of mixing)"], "bonding": "shortest distance across 2.49 Å (W–Cu, the film's atom first); contacts within 1.17 times their covalent radii and 0.7 Å of both atoms' shortest: W–Cu 43.8 per nm² at 2.49–3.31 Å, W–Ge 17.0 per nm² at 2.52–3.04 Å", "structure": {"cell_A": [[0.0, 5.218, 0.0], [-13.558, 0.0, 0.0], [0.0, 0.0, 40.32]], "symbols": "Cu Cu Cu Ge Cu Cu Cu Ge Cu Cu Cu Ge Cu Cu Cu Ge Cu Cu Cu Ge Cu Cu Cu Ge Cu Cu Cu Ge Cu Cu Cu Ge Cu Cu Cu Ge Cu Cu Cu Ge Cu Cu Cu Ge Cu Cu Cu Ge Cu Cu Cu Ge Cu Cu Cu Ge Cu Cu Cu Ge Cu Cu Cu Ge Cu Cu Cu Ge Cu Cu Cu Ge W W W W W W W W W W W W W W W W W W W W W W W W W W W W W W W W W W W W W W W W W W W W W W W W W W W W W W W W W W W W W W W W", "substrate_atoms": 72, "positions_from_the_learned_potential_A": [[-5.27, 0.0, 7.36], [-7.53, 3.9, 7.38], [-7.53, 1.33, 7.38], [-5.29, 2.61, 7.23], [-8.33, 2.61, 9.44], [-6.02, 3.89, 9.43], [-6.02, 1.33, 9.43], [-8.24, 0.0, 9.4], [-5.25, 0.0, 11.48], [-7.52, 3.92, 11.48], [-7.52, 1.3, 11.49], [-5.3, 2.61, 11.51], [-8.3, 2.57, 13.55], [-6.05, 3.93, 13.53], [-6.06, 1.33, 13.56], [-8.25, 0.04, 13.55], [-5.24, 0.02, 15.52], [-7.66, 3.93, 15.54], [-7.42, 1.27, 15.85], [-5.4, 2.63, 15.56], [-8.36, 2.62, 17.74], [-6.33, 4.05, 17.46], [-8.35, 0.18, 17.83], [-9.63, 4.01, 19.19], [-0.75, 0.0, 7.36], [-3.01, 3.9, 7.38], [-3.01, 1.33, 7.38], [-0.77, 2.61, 7.23], [-3.81, 2.61, 9.44], [-1.5, 3.89, 9.43], [-1.5, 1.33, 9.43], [-3.72, 0.0, 9.4], [-0.73, 0.0, 11.48], [-3.0, 3.92, 11.48], [-3.0, 1.3, 11.49], [-0.78, 2.61, 11.51], [-3.78, 2.62, 13.61], [-1.54, 3.87, 13.58], [-1.55, 1.26, 13.54], [-3.71, 5.21, 13.57], [-0.68, 5.19, 15.56], [-2.92, 3.98, 15.83], [-2.99, 1.35, 15.74], [-0.74, 2.51, 15.56], [-4.18, 2.71, 17.63], [-2.84, 4.02, 19.28], [-1.73, 0.3, 17.79], [-4.21, 0.12, 17.71], [-9.79, 0.0, 7.36], [-12.05, 3.9, 7.38], [-12.05, 1.33, 7.38], [-9.81, 2.61, 7.23], [-12.85, 2.61, 9.44], [-10.54, 3.89, 9.43], [-10.54, 1.33, 9.43], [-12.76, 0.0, 9.4], [-9.77, 0.0, 11.48], [-12.04, 3.92, 11.48], [-12.04, 1.3, 11.49], [-9.82, 2.61, 11.51], [-12.8, 2.62, 13.56], [-10.52, 3.93, 13.53], [-10.57, 1.33, 13.56], [-12.74, 0.01, 13.54], [-9.72, 0.09, 15.61], [-11.93, 3.97, 15.58], [-12.04, 1.34, 15.68], [-9.77, 2.62, 15.61], [-1.65, 2.68, 17.75], [-11.1, 2.7, 17.61], [-11.09, 0.15, 17.64], [-13.3, 4.19, 17.61], [-9.33, 3.99, 33.09], [-2.14, 1.37, 32.44], [-13.52, 3.98, 32.31], [-11.19, 0.09, 31.37], [-11.18, 2.69, 31.37], [-0.2, 1.39, 30.79], [-1.81, 4.0, 30.67], [-12.87, 4.01, 29.67], [-9.48, 1.39, 29.71], [-12.07, 1.4, 28.84], [-10.33, 4.0, 28.82], [-1.02, 0.09, 27.94], [-1.02, 2.7, 27.94], [-10.36, 1.4, 27.02], [-12.04, 4.01, 27.02], [-9.5, 4.01, 26.12], [-12.89, 1.4, 26.12], [-1.87, 1.4, 25.22], [-0.19, 4.01, 25.22], [-11.21, 0.1, 24.31], [-11.21, 2.69, 24.32], [-0.17, 1.4, 23.4], [-1.9, 4.01, 23.43], [-12.92, 4.01, 22.54], [-9.51, 1.39, 22.53], [-11.99, 1.39, 21.51], [-10.42, 4.0, 21.67], [-1.05, 0.1, 20.82], [-1.06, 2.72, 20.82], [-10.15, 1.4, 19.76], [-12.19, 4.0, 19.85], [-13.08, 1.48, 18.97], [-2.55, 3.99, 33.09], [-8.92, 1.37, 32.44], [-6.74, 3.98, 32.31], [-4.41, 0.09, 31.37], [-4.4, 2.69, 31.37], [-6.97, 1.39, 30.79], [-8.59, 4.0, 30.67], [-6.09, 4.01, 29.67], [-2.7, 1.39, 29.71], [-5.29, 1.4, 28.84], [-3.55, 4.0, 28.82], [-7.8, 0.09, 27.94], [-7.8, 2.7, 27.94], [-3.58, 1.4, 27.02], [-5.26, 4.01, 27.02], [-2.72, 4.01, 26.12], [-6.11, 1.4, 26.12], [-8.65, 1.4, 25.22], [-6.97, 4.01, 25.22], [-4.44, 0.1, 24.32], [-4.44, 2.7, 24.32], [-6.96, 1.39, 23.38], [-8.66, 4.0, 23.43], [-6.14, 4.0, 22.52], [-2.75, 1.4, 22.56], [-5.22, 1.38, 21.5], [-3.66, 4.01, 21.65], [-7.82, 0.09, 20.78], [-7.83, 2.69, 20.76], [-3.31, 1.43, 19.79], [-5.42, 3.96, 19.82], [-6.21, 1.47, 18.92]], "relaxed_positions_A": [[-5.27, 0.0, 7.36], [-7.53, 3.9, 7.38], [-7.53, 1.33, 7.38], [-5.29, 2.61, 7.23], [-8.33, 2.61, 9.44], [-6.02, 3.89, 9.43], [-6.02, 1.33, 9.43], [-8.24, 0.0, 9.4], [-5.25, 0.0, 11.48], [-7.52, 3.92, 11.48], [-7.52, 1.3, 11.49], [-5.3, 2.61, 11.51], [-8.29, 2.58, 13.56], [-6.04, 3.92, 13.56], [-6.06, 1.34, 13.57], [-8.24, 0.03, 13.55], [-5.24, 0.05, 15.54], [-7.66, 3.93, 15.57], [-7.45, 1.27, 15.86], [-5.41, 2.63, 15.6], [-8.35, 2.62, 17.8], [-6.3, 4.05, 17.46], [-8.34, 0.16, 17.86], [-9.66, 4.0, 19.23], [-0.75, 0.0, 7.36], [-3.01, 3.9, 7.38], [-3.01, 1.33, 7.38], [-0.77, 2.61, 7.23], [-3.81, 2.61, 9.44], [-1.5, 3.89, 9.43], [-1.5, 1.33, 9.43], [-3.72, 0.0, 9.4], [-0.73, 0.0, 11.48], [-3.0, 3.92, 11.48], [-3.0, 1.3, 11.49], [-0.78, 2.61, 11.51], [-3.77, 2.63, 13.64], [-1.53, 3.89, 13.6], [-1.55, 1.29, 13.56], [-3.7, 5.22, 13.57], [-0.68, 5.25, 15.6], [-2.93, 3.99, 15.83], [-2.96, 1.37, 15.79], [-0.71, 2.57, 15.59], [-4.17, 2.71, 17.67], [-2.87, 4.01, 19.34], [-1.72, 0.25, 17.85], [-4.21, 0.13, 17.74], [-9.79, 0.0, 7.36], [-12.05, 3.9, 7.38], [-12.05, 1.33, 7.38], [-9.81, 2.61, 7.23], [-12.85, 2.61, 9.44], [-10.54, 3.89, 9.43], [-10.54, 1.33, 9.43], [-12.76, 0.0, 9.4], [-9.77, 0.0, 11.48], [-12.04, 3.92, 11.48], [-12.04, 1.3, 11.49], [-9.82, 2.61, 11.51], [-12.79, 2.62, 13.57], [-10.52, 3.91, 13.54], [-10.56, 1.32, 13.56], [-12.74, 0.01, 13.55], [-9.73, 0.08, 15.61], [-11.91, 3.98, 15.6], [-12.01, 1.35, 15.68], [-9.77, 2.61, 15.64], [-1.68, 2.66, 17.82], [-11.12, 2.66, 17.67], [-11.11, 0.15, 17.68], [-13.29, 4.15, 17.6], [-9.36, 3.98, 33.15], [-2.17, 1.37, 32.5], [-13.55, 3.97, 32.37], [-11.22, 0.09, 31.43], [-11.21, 2.68, 31.43], [-0.22, 1.38, 30.85], [-1.84, 3.99, 30.73], [-12.9, 4.0, 29.73], [-9.51, 1.39, 29.77], [-12.1, 1.39, 28.9], [-10.36, 3.99, 28.88], [-1.05, 0.09, 28.0], [-1.05, 2.69, 28.0], [-10.39, 1.39, 27.08], [-12.07, 4.0, 27.08], [-9.53, 4.0, 26.18], [-12.92, 1.39, 26.18], [-1.9, 1.39, 25.29], [-0.22, 4.0, 25.28], [-11.23, 0.09, 24.37], [-11.23, 2.69, 24.36], [-0.18, 1.39, 23.43], [-1.93, 4.0, 23.47], [-12.94, 4.0, 22.57], [-9.54, 1.39, 22.57], [-12.02, 1.39, 21.53], [-10.44, 3.99, 21.7], [-1.07, 0.09, 20.86], [-1.07, 2.73, 20.85], [-10.11, 1.38, 19.79], [-12.22, 3.99, 19.88], [-13.13, 1.45, 19.0], [-2.58, 3.98, 33.15], [-8.95, 1.37, 32.5], [-6.77, 3.97, 32.37], [-4.44, 0.09, 31.43], [-4.43, 2.68, 31.43], [-7.0, 1.38, 30.85], [-8.62, 3.99, 30.73], [-6.12, 4.0, 29.73], [-2.73, 1.39, 29.77], [-5.32, 1.39, 28.9], [-3.58, 3.99, 28.88], [-7.83, 0.09, 28.0], [-7.83, 2.69, 28.0], [-3.61, 1.39, 27.08], [-5.29, 4.0, 27.08], [-2.75, 4.0, 26.18], [-6.14, 1.39, 26.18], [-8.68, 1.39, 25.29], [-7.0, 4.0, 25.28], [-4.46, 0.09, 24.37], [-4.46, 2.69, 24.37], [-6.97, 1.39, 23.42], [-8.69, 3.99, 23.46], [-6.16, 4.0, 22.56], [-2.77, 1.4, 22.58], [-5.24, 1.39, 21.55], [-3.69, 4.01, 21.7], [-7.84, 0.08, 20.82], [-7.83, 2.7, 20.78], [-3.31, 1.42, 19.84], [-5.46, 3.97, 19.84], [-6.23, 1.48, 18.93]], "largest_force_eV_per_A": 0.038}, "notes_on_the_results": {"warnings": ["The joined cell has rearranged, moving an atom of Cu in Cu₃Ge by 2.6 Å, and another search could end elsewhere.", "The crystals have begun to react or mix, and the values include that. These atoms have lost at least half of their shortest bonds to their own crystal, and are bonded to the other: 1 Ge of Cu₃Ge (from Cu to W) and 1 Cu of Cu₃Ge (from Cu to W)."]}, "run_times": ["structure search with the learned potential PET-MAD and D3 (136 atoms): 446 s on 16 vCPUs (AMD EPYC).", "r²SCAN+rVV10 relaxation of a slab in our DFT code, 6 runs (64 to 136 atoms): 60 to 2,532 s each on 16 vCPUs (AMD EPYC, Intel Xeon).", "r²SCAN+rVV10 single point of a slab in our DFT code, 2 runs (136 atoms): 291 to 353 s each on 60 vCPUs (Intel Xeon).", "r²SCAN+rVV10 single point of a slab in our DFT code, 3 runs (64 to 72 atoms): 92 to 109 s each on 16 vCPUs (AMD EPYC, Intel Xeon)."]}